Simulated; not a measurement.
{"formula": "Ti6CrSn2", "space_group": "P-62m", "property": "Mössbauer parameters", "of": {"nucleus": "119Sn"}, "method": {"name": "r²SCAN", "program": "dft", "known_error": "In our tests its isomer shifts missed 27 measured ones by 0.12 mm/s on average, and its splittings were typically a quarter off, and too large for tin(II)."}, "notes": ["The parameters are for atoms at rest. Velocities are for the γ ray of 23.87 keV. The splitting has the sign of eQVzz, for the excited level's tabulated quadrupole moment Q of −132 mb (Stone, IAEA, INDC(NDS)-0833, 2021).", "The hyperfine field rests on the calculated magnetic order, leaves out its orbital and dipolar parts, and isn't given as a value. At Sb in Pd₂MnSb it was 15% too large (Phys. Rev. C 13, OSTI 7362589).", "The isomer shift is against CaSnO₃ or SnO₂, from the density at the nucleus by a straight line that is fitted to the measured shifts of 27 sites. How well it ranks similar crystals hasn't been tested.", "Spin–orbit coupling is left out, which can move the gradients at and beside Sn. In our tests it moved some heavy elements' by next to nothing, and Bi's in Bi₂Se₃ by over half.", "The gradients are those of the magnetic state, whose order, uneven filling of the orbitals or slight distortion can give a site a gradient or an asymmetry that the structure's symmetry forbids.", "The remaining notes are on the crystal's structure and ground state.", "r²SCAN puts the magnetic metals Cr, Fe and Co too low in energy beside many of their compounds, so one that has been made can seem unstable, most of all where that element is among its competing phases.", "A non-collinear magnetic order, of which none was calculated, may be lower.", "r²SCAN can give a metal moments that are too large, or that the real one lacks, and can choose the wrong order."], "caution": "The crystal's structure or ground state is in some doubt; see the notes after the results.", "values": {"sites": {"Sn": {"isomer_shift_mm_per_s": 1.74, "quadrupole_splitting_mm_per_s": -1.67, "Vzz_1e21_V_per_m2": 20.1, "asymmetry": 0.03, "Vzz_axis": "along c (towards a neighbouring Sn)", "contact_hyperfine_field_T": null}}}, "structure": {"cell": {"a": 7.643, "c": 3.206}, "sites": [["Ti", "3f", 0.3643, 0, 0], ["Ti", "3g", 0.7476, 0, 0.5], ["Cr", "1a", 0, 0, 0], ["Sn", "2d", "1/3", "2/3", 0.5]], "relaxed_in": "r²SCAN", "starting_structure": "a calculated one from the Alexandria database"}, "ground_state": {"method": "r²SCAN", "program": "dft", "energy_above_hull_meV_per_atom": 86, "magnetic_order": "antiferromagnetic"}, "notes_on_the_results": {"notes": ["At Sn the calculation gives a contact hyperfine field of zero.", "By Löwdin's projections, Sn's valence shell holds 1.42 s and 3.31 p electrons, of which the p orbital along the axis of Vzz holds 0.92 electrons, and the two across it 1.20 each on average. These counts move charge from anions to cations, so they compare only between sites with like neighbours, and to about 0.03 electron. In our tests such counts followed large changes of a gradient, but not always those of about 10%. In a few test crystals an s electron was worth about +3.6 mm/s of shift, and a p electron −0.4.", "The remaining notes are on the crystal's structure and ground state.", "In its magnetic order, a distortion strains the crystal by up to 0.3% and shifts atoms by up to 0.03 Å, which is averaged out in the structure that is given."]}, "run_times": {"this_property": ["r²SCAN single point with electric field gradients, 2 runs (18 atoms, spin-polarised): 2.4 min (300 k-points) and 4.3 min (600 k-points) on 16 vCPUs (AMD EPYC).", "r²SCAN single point (18 atoms, 300 k-points, spin-polarised): 3.3 min on 16 vCPUs (AMD EPYC).", "Together these used 2.7 vCPU-hours."]}}